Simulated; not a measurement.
{"formula": "MgBeS2", "space_group": "I-42d", "property": "Seebeck coefficient against doping and temperature", "of": {"carriers": "holes"}, "method": {"name": "Boltzmann equation at a constant relaxation time, on r²SCAN's bands with spin–orbit coupling", "program": "The DFT code and BoltzTraP2 26.3.1", "known_error": "In our only tests with gaps over 1 eV in r²SCAN, on three oxides and TiCoSb, whose gaps reach 2.2 eV, it fell short of all 14 measured coefficients, typically by a third."}, "notes": ["BoltzTraP2 interpolated the bands from 155 k-points that symmetry leaves distinct, and misses further points near the edges by about 1 meV.", "Each mass is that of one parabolic band with as many holes and the same conductivity or Seebeck coefficient.", "The values without an axis are for grains of all orientations side by side.", "While one sign of carrier conducts, the coefficient depends on how the relaxation time changes with energy, and not on its length. The second set of values has scattering in proportion to the density of states, which in doped crystals missed measurements by more, nearly always falling short, and sometimes had the wrong sign.", "Doping only moves the Fermi level in the static crystal's bands, which is crude at 10²¹ per cm³. Phonon drag and polarons are left out, and whether the crystal can be so doped or so heated isn't calculated.", "The remaining notes are on the crystal's structure and ground state.", "The gap in r²SCAN is typically 20 to 30% too narrow, by our tests."], "structure": {"cell": {"a": 5.361, "c": 10.105}, "sites": [["Mg", "4a", 0, 0, 0], ["Be", "4b", 0, 0, 0.5], ["S", "8d", 0.2986, 0.25, 0.125]], "relaxed_in": "r²SCAN", "starting_structure": "a calculated one from the Alexandria database"}, "values": {"net_doping_per_cm3": [1e+18, 1e+19, 1e+20, 1e+21], "seebeck_coefficient_microvolt_per_K": {"300 K": [594, 400, 225, 95], "600 K": [725, 527, 333, 159], "900 K": [782, 584, 387, 199]}, "seebeck_coefficient_with_scattering_by_density_of_states_microvolt_per_K": {"300 K": [453, 262, 117, 50], "600 K": [609, 412, 228, 92], "900 K": [689, 491, 298, 129]}, "seebeck_coefficient_by_axis_microvolt_per_K": {"a": {"300 K": [598, 403, 225, 95], "600 K": [725, 527, 332, 159], "900 K": [782, 583, 386, 198]}, "c": {"300 K": [587, 394, 226, 96], "600 K": [725, 527, 334, 160], "900 K": [784, 585, 388, 200]}}, "conductivity_over_relaxation_time_1e18_per_ohm_m_s": {"300 K": [0.024, 0.24, 2.3, 21], "600 K": [0.022, 0.22, 2.1, 20], "900 K": [0.019, 0.19, 1.9, 18]}, "conductivity_over_relaxation_time_by_axis_1e18_per_ohm_m_s": {"a": {"300 K": [0.023, 0.23, 2.2, 20], "600 K": [0.021, 0.21, 2.1, 19], "900 K": [0.018, 0.18, 1.8, 17]}, "c": {"300 K": [0.027, 0.26, 2.5, 23], "600 K": [0.023, 0.23, 2.3, 22], "900 K": [0.021, 0.21, 2.1, 19]}}, "fermi_level_below_the_valence_band_top_eV": {"300 K": [-0.1, -0.03, 0.03, 0.15], "600 K": [-0.28, -0.16, -0.03, 0.12], "900 K": [-0.48, -0.31, -0.12, 0.08]}, "conductivity_mass_in_electron_masses": {"300 K": [1.2, 1.2, 1.2, 1.3], "600 K": [1.3, 1.3, 1.3, 1.4], "900 K": [1.5, 1.5, 1.5, 1.6]}, "seebeck_mass_in_electron_masses": {"300 K": [2.2, 2.2, 2.6, 3.4], "600 K": [3.0, 3.0, 3.1, 3.3], "900 K": [3.1, 3.1, 3.1, 3.2]}, "highest_power_factor_over_relaxation_time_1e10_W_per_m_K2_s": {"300 K": 19, "600 K": 51, "900 K": 71}, "doping_at_that_power_factor_per_cm3": {"300 K": 1e+21, "600 K": 1e+21, "900 K": 1e+21}, "seebeck_coefficient_at_that_power_factor_microvolt_per_K": {"300 K": 95, "600 K": 159, "900 K": 199}, "with_a_coefficient_of_at_least_100_microvolt_per_K": {"highest_power_factor_over_relaxation_time_1e10_W_per_m_K2_s": {"300 K": 19}, "doping_at_that_power_factor_per_cm3": {"300 K": 9e+20}, "seebeck_coefficient_at_that_power_factor_microvolt_per_K": {"300 K": 100}}, "gap_of_these_bands_eV": 3.64}, "ground_state": {"method": "r²SCAN", "program": "dft", "energy_above_hull_meV_per_atom": 63, "magnetic_order": "none"}, "notes_on_the_results": {"notes": ["The bands have a gap of 3.64 eV, against a gap of 3.66 eV without spin–orbit coupling.", "Within 0.3 eV of their top, the valence bands have maxima at Γ (one valley), at Γ (one valley, 0.06 eV lower) and at Γ (one valley, 0.13 eV lower).", "The highest power factor is sought among the dopings of 10¹⁷ to 10²¹ per cm³ that give the coefficient the carriers' own sign, and leave the Fermi level within 0.5 eV of the gap. At 300, 600 and 900 K it is still rising at one of those limits. At 300 K its coefficient is under 100 μV/K in size, so the carriers' own conduction of heat would leave a poor thermoelectric."]}, "run_times": {"this_property": ["r²SCAN+SOC single point with band energies, 3 runs (8 atoms, 75 k-points): from 7 s (bands at 30 k-points) to 11 s (bands at 74 k-points) on 16 vCPUs (AMD EPYC), summing to 28 s.", "BoltzTraP2, band interpolation and Boltzmann transport (8 atoms, 18 bands, 155 irreducible k-points): 7 s on 4 vCPUs (AMD EPYC).", "BoltzTraP2, band interpolation and search for valleys (8 atoms, 18 bands, 155 irreducible k-points): 3 s on 4 vCPUs (AMD EPYC).", "Together these used 8.1 vCPU-minutes."]}}